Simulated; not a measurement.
{"formula": "K2ZrGe2O7", "space_group": "C2/c", "property": "point defect", "of": {"defect": "Sb on Ge's site"}, "method": {"name": "r²SCAN supercell at one k-point, searched from several starting structures in PBEsol, relaxed in VASP, given its energies by single points in our DFT code, corrected for its size, and set against HSE06's band edges", "program": "VASP 6.6.1 for the supercells' structures, with our DFT code for their energies, our DFT code for the band edges and the permittivity, and pydefect 0.10.1 for the correction", "known_error": "Twenty donors' levels were 0.15 eV from measured ones on average, but the seven deeper than 0.1 eV were 0.4 off and the worst 1.4; formation energies were 0.5 eV off for Schottky and Frenkel pairs, nearly all in halides, and a like calculation of neutral oxygen vacancies was 0.8 eV off. All those tests but the oxygen vacancies' had VASP's energies for the supercells, and not our DFT code's. The cells weren't relaxed again in our DFT code, which would usually change the energies only slightly. A capture's relaxation and emission peak are more sensitive to that."}, "notes": ["Charges from +1 to −1 were calculated, in a supercell of 72 atoms whose images lie 9.7 Å apart. There, at one mean-value k-point, away from Γ, VASP relaxed eleven defect structures with PBEsol, and then, with r²SCAN, the best at each charge that the defect held. A relaxation stops, often at its first step in the second functional, once it is predicted to gain under 4 meV more in the first or 8 meV in the second, and that gain is counted. One that runs out of steps may have up to 50 meV left. The size correction (after Kumagai and Oba) uses a static permittivity of 10.4 to 13.9 by axis.", "The remaining notes are on the crystal's structure and ground state.", "The gap in r²SCAN is typically 20 to 30% too narrow, by our tests."], "caution": "Some of these results are doubtful; see the notes after them.", "structure": {"cell": {"a": 9.992, "b": 5.56, "c": 12.964, "beta": 105.21}, "sites": [["K", "8f", 0.1502, 0.2088, 0.6795], ["Zr", "4c", 0.25, 0.25, 0], ["Ge", "8f", 0.0363, 0.2811, 0.3781], ["O", "4e", 0, 0.1391, 0.25], ["O", "8f", 0.1221, 0.4488, 0.8716], ["O", "8f", 0.1268, 0.3404, 0.1022], ["O", "8f", 0.1319, 0.0599, 0.4587]], "relaxed_in": "r²SCAN", "starting_structure": "a measured one from the Crystallography Open Database"}, "values": {"host_band_gap_eV": 5.94, "stable_charges": [1, -1], "further_charges_may_be_stable": true, "transition_levels": [{"charges": "+1/-1", "above_valence_band_eV": 3.69, "below_conduction_band_eV": 2.25}], "formation_energy_with_fermi_level_at_valence_band_top_eV": {"+1": -2.05, "0": 1.69, "-1": 5.32}, "formation_energy_with_fermi_level_in_mid_gap_eV": 0.92, "growth_for_these_energies": {"favours_the_defect": "most", "chemical_potentials_from_elements_at_0_K_eV": {"Sb": -0.14, "Ge": -1.31}, "in_equilibrium_with": ["solid ZrO₂ from the Materials Project", "solid KSbO₂ from the Materials Project", "solid KSbO₃ from the Materials Project"]}, "capture_of_a_carrier": {"charge_before": -1, "captures": "hole", "zero_phonon_line_eV": 3.63, "relaxation_energy_eV": 1.32, "mean_phonon_energy_meV": 61, "huang_rhys_factor": null, "classical_barrier_to_nonradiative_capture_eV": null, "emission_peak_if_radiative_eV": 2.32, "emission_width_at_300_K_eV": 0.74}}, "ground_state": {"method": "r²SCAN", "program": "our DFT code", "energy_above_hull_meV_per_atom": 0, "magnetic_order": "none"}, "notes_on_the_results": {"notes": ["Aligned by the mean electrostatic potential, HSE06's valence-band top lies 0.79 eV below r²SCAN's, and its conduction-band bottom 0.32 eV above r²SCAN's, whose gap is 4.83 eV with the supercell's settings. Unless it is said below, a deep level stays put while those edges move, so its depth changes by that edge's shift.", "The formation energies and levels are from single points in our DFT code with r²SCAN, at the same k-point, on the structures that VASP relaxed: the perfect cell's and the defect's at charges of +1, 0 and −1. The elements' energies are our DFT code's too, as the chemical potentials are. The structures, the spins, the orbitals that decide which states count and the relaxation that follows a capture are VASP's. So are r²SCAN's own gap and band edges above, and the energy by which the perfect crystal traps a carrier, which therefore compares only roughly with the energies here.", "The level (+1/−1) takes more than one electron at once, but there the charge 0 lies 0.05 eV higher, so near that a negative U isn't shown.", "At a charge of +1, it has 5 O at 1.86 to 2.23 Å, where Ge had 4 O at 1.73 to 1.79 Å, and lies 0.4 Å off the site, and one O atom has moved 0.9 Å towards the defect's site. At a charge of −1, it has 4 O at 2.02 to 2.08 Å, where Ge had 4 O at 1.73 to 1.79 Å, and lies 0.5 Å off the site.", "At a charge of −1 the defect can capture a hole from the valence-band top, which frees 3.63 eV. The atoms then move, by 3.7 amu^½ Å in mass-weighted distance, and give 1.32 eV to phonons, so the emission peaks at 2.32 eV. Of that relaxation, 0.41 eV is the correction for the cell's size, mostly for the ions' polarisation beyond it. The motion and its forces are only those within the cell. By the forces that set off that motion, the phonons' mean energy is 61 meV. That makes the band 0.67 eV wide at half its height in the cold, and 0.74 eV at 300 K. The classical barrier to capture and the Huang–Rhys factor are too sensitive to the small forces that were left on the initial structure to be given. Any error in HSE06's gap passes into these energies. This capture is at the level (0/−1), 3.63 eV above the valence-band top and 2.31 eV below the conduction-band bottom. That isn't among the levels above, since the state at a charge of 0 misses being stable by 0.05 eV where it comes nearest. In that state, with one unpaired electron and 87% of the atoms' spin on one Sb and three O, it has 4 O at 1.93 to 1.99 Å, where Ge had 4 O at 1.73 to 1.79 Å, and lies 0.3 Å off the site. Stiff modes rule the phonons' mean energy, so a Huang–Rhys factor made from it would be a lower bound. The hole is taken from its band's edge, though by this method it first traps itself in this crystal, by 1.11 eV, which would lower the zero-phonon line by as much. In our tests in GaN, this method's emission peaks were 0.15 to 0.9 eV too low.", "O₂ is taken as no richer than at 1000 K and 1 bar, and all else is at 0 K. With the Fermi level less than 2.05 eV above the valence-band top, or less than 0.62 eV below the conduction-band bottom, its energy is below zero, so it would form until it had pushed the Fermi level back.", "Only the nearest neighbours are listed, so longer bonds may be left out. HSE06 often makes so wide a gap too narrow, by a few tenths of an eV or, in the widest, by over 2 eV, so levels may lie further from one edge or both than is given, and one just inside the true gap may be missed. The edges' error also passes into the formation energies of charged states, and of those with a shallow or localised carrier."]}, "run_times": {"this_property": ["Our DFT code, r²SCAN single point, 5 runs: from 12 s (24 atoms, 32 k-points) to 52 s (72 atoms, 1 k-point, charged cell) on 4 vCPUs, summing to 2.7 min.", "Our DFT code, HSE06 single point with band energies (24 atoms, 15 k-points, bands at 2 k-points): 73 s on 16 vCPUs (Intel Xeon).", "Our DFT code, r²SCAN single point with band energies (24 atoms, 54 k-points, bands at 4 k-points): 30 s on 4 vCPUs (Intel Xeon).", "Our DFT code, r²SCAN DFPT Γ-point phonons, permittivity and Born charges with their ground state (24 atoms, 32 k-points, further k-points of its own for the field's response): 41 s on 16 vCPUs (AMD EPYC).", "pydefect, finite-size charge corrections, 11 runs: 2 to 3 s each on 4 vCPUs (AMD EPYC), summing to 24 s.", "Its runs, timed or not, include those on the perfect crystal, and any on an element, but not those behind its hull of competing phases."]}}